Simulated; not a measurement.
{"formula": "BiCdCl", "space_group": "Cm", "property": "refractive index and optical absorption", "method": {"name": "r²SCAN with spin–orbit coupling, by independent particles, with the shift that would give HSE06's gap without the coupling, and without excitons, local fields or phonons", "program": "dft", "known_error": "In our tests it missed 15 measured gaps of compounds of Tl, Pb or Bi by 0.4 eV on average, mostly too low, and eight refractive indices were 4% too high."}, "notes": ["Each transition is smeared by 0.1 eV, which limits how well an onset is placed.", "The remaining notes are on the crystal's structure and ground state.", "The ground state's two gaps alone don't show whether spin–orbit coupling has inverted the bands.", "Without spin–orbit coupling, the gap in r²SCAN+rVV10 of a compound of Pb, Bi or Po can be far wider than the real one, as it is in PbTe and Bi₂Te₃.", "With spin–orbit coupling a gap in r²SCAN+rVV10 is usually too narrow, unless the bands are inverted, so it needn't be nearer the real one than the gap without."], "caution": "Some of these results are doubtful; see the notes after them.", "structure": {"cell": {"a": 13.331, "b": 4.282, "c": 7.495, "beta": 121.96}, "sites": [["Bi", "2a", 0, 0, 0], ["Bi", "2a", 0.3236, 0, 0.7577], ["Cd", "2a", 0.0995, 0, 0.7464], ["Cd", "2a", 0.3213, 0, 0.3824], ["Cl", "2a", 0.5412, 0, 0.4742], ["Cl", "2a", 0.7702, 0, 0.1564]], "relaxed_in": "r²SCAN+rVV10", "starting_structure": "a calculated one from the Alexandria database"}, "values": {"refractive_index_at_long_wavelengths": 3.41, "electronic_permittivity": 11.6, "refractive_index_at_589_nm": 3.1, "refractive_index_at_589_nm_by_polarisation": {"along b": 2.9, "at 60° from c": 2.91, "at 28° from a": 3.49}, "birefringence_at_long_wavelengths": 0.72, "birefringence_at_589_nm": 0.588, "abbe_number": null, "onset_of_direct_absorption_at_1_per_μm_eV": 0.55, "onset_above_band_gap_eV": 0.14, "onset_of_direct_absorption_at_10_per_μm_eV": 1.16, "direct_absorption_at_589_nm_per_μm": 22, "efficiency_of_an_ideal_solar_cell_0.5_μm_thick_by_direct_absorption_percent": 9.6}, "ground_state": {"method": "r²SCAN+rVV10", "program": "dft", "energy_above_hull_meV_per_atom": 88, "magnetic_order": "none"}, "notes_on_the_results": {"notes": ["Every transition is moved up by 0.23 eV, which without the coupling would make the least direct gap 1.11 eV, as in HSE06. The coupling narrows r²SCAN's least direct gap by 0.56 eV, to 0.32 eV, which the shift makes 0.55 eV. It narrows r²SCAN's band gap by 0.47 eV, and the same change turns the 0.87 eV in HSE06 into 0.41 eV.", "Some polarisation reaches 1 per μm at 0.55 eV, and at 0.67 eV all of them do, a spread of 0.12 eV. The first polarisation lies along b and the last at 11° from c, 90° apart.", "Up to 8 eV, the mean ε₂, smoothed by 0.1 eV, has peaks of 8.2 at 3.3 eV and 7.8 at 4.4 eV.", "Light of 589 nm lies above the direct gap, so the index there is the real part of a complex one, which we haven't tested and which can change fast with the wavelength. The mean index doesn't rise from 656 nm to 486, where it is 3.19 and 2.98, so it has no Abbe number.", "Sunlight (AM1.5G) offers 66.9 mA/cm² above the band gap of 0.41 eV, of which a film 500 nm thick on a mirror, with no reflection at its front, absorbs 63.9 by direct transitions. With only the radiative loss of a perfect absorber with that gap, a film's efficiency would be 9.6%.", "Without the coupling, by the same functional and shift, absorption would reach 1 per μm at 1.13 eV, which is 0.26 eV above its band gap of 0.87 eV; the spread between polarisations would be 0.10 eV; at 589 nm the absorption would be 15 per μm and the index 3.32; a film's efficiency would be 23.0%.", "Local fields would lower the index and the absorption most for light polarised perpendicular to its layers. In our tests on four layered semiconductors, that index less the one within the layers was 0.2 to 0.6 too high, so a large birefringence may be half the real one, and a small one many times too small or of the wrong sign. The coupling could be strong enough here to have inverted the bands, which this crystal's symmetry wouldn't show. If it has, this isn't an ordinary insulator's spectrum.", "HSE06's own gap with the coupling is 0.28 eV, where this spectrum takes 0.41."]}, "run_times": {"this_property": ["r²SCAN single point, 2 runs (6 atoms): 7 s (48 k-points) and 18 s (225 k-points) on 4 vCPUs (Intel Xeon).", "r²SCAN single point with band energies (6 atoms, 135 k-points, bands at 182 k-points): 20 s on 16 vCPUs (Intel Xeon).", "r²SCAN single point with band energies, 3 runs (6 atoms, 135 k-points): from 15 s (bands at 10 k-points) to 21 s (bands at 62 k-points) on 4 vCPUs (Intel Xeon), summing to 55 s.", "HSE06 single point with band energies (6 atoms, 108 k-points, bands at 7 k-points): 27 s on 16 vCPUs (AMD EPYC).", "r²SCAN+SOC single point with band energies (6 atoms, 80 k-points, with a search for the band edges over many further k-points): 35 s on 16 vCPUs (Intel Xeon).", "r²SCAN+SOC ground state and band symmetries (6 atoms, 6×6×6 k-mesh): 69 s on 16 vCPUs (Intel Xeon).", "r²SCAN+SOC single point with independent-particle optics (6 atoms, 360 k-points, 2,880-point k-mesh for the optics, 150 bands): 10 min on 16 vCPUs (Intel Xeon).", "r²SCAN single point with independent-particle optics (6 atoms, 360 k-points, 2,880-point k-mesh for the optics, 75 bands): 81 s on 16 vCPUs (Intel Xeon).", "r²SCAN single point with independent-particle optics (6 atoms, 192 k-points, 96-point k-mesh for the optics, 75 bands, k·p interpolation between the k-points): 2.6 min on 4 vCPUs (Intel Xeon).", "Together these used 4.0 vCPU-hours."]}}